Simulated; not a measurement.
{"formula": "Cu2VO3(PO4)", "space_group": "Cm", "property": "lattice thermal conductivity", "of": {"temperature_K": 300}, "method": {"name": "harmonic phonons by finite displacements in r²SCAN", "program": "Our DFT code for the forces and phonopy 4.13 for the interpolation, with our own scripts for the force constants and sums", "known_error": "In our tests of r²SCAN, 11 of 136 crystals with a measured structure had an imaginary mode, and in 7 crystals whose lowest mode was at 20i to 73i cm⁻¹, VASP's lay within 9 cm⁻¹ of it."}, "notes": ["Wavevectors q are in the reciprocal axes of the conventional cell.", "The remaining notes are on the crystal's structure and ground state.", "r²SCAN can choose the wrong magnetic order, or give one to a crystal that really has none."], "caution": "Some of these results are doubtful; see the notes after them.", "structure": {"cell": {"a": 7.282, "b": 8.116, "c": 4.823, "beta": 112.05}, "sites": [["Cu", "4b", 0, 0.1851, 0], ["V", "2a", 0.3064, 0, 0.5978], ["P", "2a", 0.7028, 0, 0.4132], ["O", "2a", 0.1126, 0, 0.2523], ["O", "2a", 0.5268, 0, 0.5238], ["O", "2a", 0.8929, 0, 0.7058], ["O", "4b", 0.196, 0.3436, 0.2366], ["O", "4b", 0.2968, 0.1659, 0.7964]], "relaxed_in": "r²SCAN", "starting_structure": "a calculated one from the Open Quantum Materials Database"}, "values": {"conductivity_W_per_m_K": null}, "ground_state": {"method": "r²SCAN", "program": "our DFT code", "energy_above_hull_meV_per_atom": 8, "magnetic_order": "antiferromagnetic"}, "notes_on_the_results": {"notes": ["No conductivity was calculated, since the Boltzmann equation needs every phonon to be real.", "There are imaginary modes at 2 of the 6 wavevectors that were calculated. The lowest calculated mode is 49i cm⁻¹ at q = (0, 0, 1/2). It has 55% of its kinetic energy on Cu and 41% on O. O moves furthest. So the crystal would distort at 0 K, unless zero-point motion prevents it. Heat can make such a structure stable, which harmonic phonons can't show.", "The remaining notes are on the crystal's structure and ground state.", "The crystal's relaxation moved far from the starting structure.", "Without a U, the gap in r²SCAN of a compound with moments on an open d shell can be several times too narrow."]}, "run_times": {"this_property": ["Our DFT code, r²SCAN single point, 162 runs (spin-polarised): from 17 s (22 atoms, 96 k-points) to 1.8 min (44 atoms, 48 k-points) on 16 vCPUs, summing to 2.6 h.", "Our DFT code, PBEsol+U single point, 4 runs (22 atoms, spin-polarised): from 12 s (20 k-points, light settings) to 33 s (40 k-points) on 4 vCPUs (AMD EPYC), summing to 92 s.", "Our DFT code, PBEsol+U single point (22 atoms, 144 k-points, spin-polarised): 30 s on 16 vCPUs (AMD EPYC).", "Our DFT code, PBEsol+U search for the lowest filling of the orbitals, 2 runs (22 atoms, 12 k-points, spin-polarised, light settings): 12 to 37 s each on 4 vCPUs (AMD EPYC).", "Our DFT code, PBEsol+U relaxation (22 atoms, 40 k-points, spin-polarised, 8 steps): 26 s on 16 vCPUs (AMD EPYC).", "Our DFT code, PBEsol+U single point with band energies, 3 runs (22 atoms, 144 k-points, spin-polarised): from 31 s (bands at 31 k-points) to 55 s (bands at 104 k-points) on 16 vCPUs (AMD EPYC), summing to 2.0 min.", "Our DFT code, PBEsol+U DFPT permittivity and Born charges with their ground state (22 atoms, 60 k-points, further k-points of its own for the field's response, spin-polarised): 85 s on 16 vCPUs (AMD EPYC).", "phonopy, phonon spectrum and thermal properties from given force constants (11 atoms): 10 s on 4 vCPUs (Intel Xeon).", "phonopy, phonon density of states from given force constants (11 atoms): 4 s on 4 vCPUs (Intel Xeon).", "Together these used 43 vCPU-hours."]}}